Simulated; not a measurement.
{"formula": "LaB6", "space_group": "Pm-3m", "property": "the elastic constants, and the bulk, shear and Young's moduli", "method": {"name": "small strains, starting from the crystal as relaxed in LDA", "program": "our DFT code", "run_in": "LDA", "as_run": ["Our DFT code strained the relaxed crystal, in LDA."], "in_general": "The cell is strained slightly along each independent direction, its atoms are relaxed, and the elastic constants are read from the stresses, in the ground state's own method and magnetic order. The moduli are Hill's means for a dense polycrystal at 0 K. They say how a perfect crystal gives at first, and nothing of when it yields or breaks. Our DFT code, VASP or ABINIT gives the forces and stresses, and our own scripts fit the constants to them. Outside our DFT code they also relax the atoms, and they correct VASP's stress for its cutoff."}, "notes": ["Our DFT code strained the relaxed crystal, in LDA."], "values": {"bulk_modulus_in_GPa": 190, "shear_modulus_in_GPa": 142, "Young's_modulus_in_GPa": 341}, "structure": {"cell": {"a": 4.098}, "sites": [["La", "1a", 0, 0, 0], ["B", "6f", 0.1999, 0.5, 0.5]], "relaxed_in": "LDA", "starting_structure": "a measured one from the Crystallography Open Database"}, "notes_on_the_results": {"notes": ["Elastic constants in GPa (atoms relaxed under strains of about 2%): C₁₁ = 510, C₁₂ = 29.8, C₄₄ = 98.4.", "A polycrystal, by Hill's mean: bulk modulus 190 GPa, shear modulus 142 GPa, Young's modulus 341 GPa, Poisson's ratio 0.20."]}, "run_times": {"this_calculation": ["Our DFT code, LDA relaxation in a fixed cell for the elastic constants, 2 runs (7 atoms, 17×17×17 k-mesh): 25 s (5 steps) and 27 s (6 steps) on 16 vCPUs (Intel Xeon)."]}}